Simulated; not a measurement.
{"formula": "SrAl8", "space_group": "I4/mmm", "property": "orbital make-up of the electronic states", "method": {"name": "r²SCAN, with Löwdin's projections of the states", "program": "our DFT code", "known_error": "In our tests on 61 crystals, our DFT code and VASP agreed within 0.05 eV on a centre and 1 point on a share nine times in ten, but another choice of orbitals often changes a share by 10 to 60% of itself, and typically moves a centre by 0.1 eV, or by 0.3 for an early metal's d and 0.7 for a metal's p."}, "notes": ["Our DFT code projects the states on free atoms' orbitals, made orthogonal by Löwdin's method, and our own script averages over energy, so counts and shares are approximate.", "A shell's centre is the mean energy of the middle 80% of its filled states, over all its element's atoms, and its marks are the means around their 10% and 90% points. Its count includes its share of the bonds, so a formally empty shell has one too.", "Energies are from the Fermi level, and states are counted down to −17 eV. A shell may have gaps between its marks, so its centre is a mean and needn't be a level. Weight in a distant band can pull a mark far out, and the centre too.", "Densities of states are of both spins, and are converged to about 5%, except beside narrow peaks and in dips. Those at the Fermi level are averaged over about 0.1 eV, so beside a steep edge they take in its tail.", "The rest of the states lies in shells that aren't named, such as most elements' outer s, or in no orbital, as between the atoms. Most metals' empty p shells aren't projected on, so their neighbours' counts and shares take in part of that weight.", "The empty d shell of Sr is projected on for the shares, and not for the counts.", "The d shell of Sr is wide enough to take in part of the neighbours' states, so its weight at the Fermi level can be too high."], "values": {"filled_shells": {"Al 3p": {"electrons_per_atom": 2.1, "centre_eV": -3.82, "lower_mark_eV": -8.1, "upper_mark_eV": -0.8}}, "states_at_the_fermi_level_per_eV_per_atom": 0.37, "mean_states_per_eV_per_atom_in_ranges_from_the_fermi_level": {"−1.5 to 0 eV": 0.37, "−0.3 to 0 eV": 0.37, "0 to 0.3 eV": 0.4, "0 to 1.5 eV": 0.44}, "shares_at_the_fermi_level_percent": {"Al 3p": 57, "Sr 4d": 10, "the rest": 33}, "states_at_the_fermi_level_per_eV_per_atom_of_its_element": {"Sr 4d": 0.34, "Al 3p": 0.24}}, "structure": {"cell": {"a": 8.97, "c": 4.282}, "sites": [["Sr", "2a", 0, 0, 0], ["Al", "8h", 0.3123, 0.3123, 0], ["Al", "8i", 0.351, 0, 0]], "relaxed_in": "r²SCAN", "starting_structure": "a calculated one from the Alexandria database"}, "ground_state": {"method": "r²SCAN", "program": "our DFT code", "energy_above_hull_meV_per_atom": 202, "magnetic_order": "none"}, "notes_on_the_results": {"notes": ["Within 1.5 eV of the Fermi level the density of states, per eV and atom and averaged over about 0.1 eV, is highest (0.54) at +1.35 eV. Within 1.5 eV of the Fermi level it is lowest (0.29) at −0.60 eV."]}, "run_times": {"this_property": ["Our DFT code, r²SCAN single point with density of states, 2 runs (9 atoms, 9×9×9 k-mesh, 17×17×17 k-mesh for the density of states): 11 to 16 s each on 16 vCPUs (Intel Xeon).", "Of these, the runs added for the analysis of the shells (methods run: r²SCAN) used 2.9 vCPU-minutes.", "Of these, the runs added for the analysis of the Fermi level (methods run: r²SCAN) used 4.3 vCPU-minutes.", "A calculation may also rest on runs that weren't added for it."]}}